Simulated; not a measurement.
{"property": "binding of a point defect to a dislocation", "host": "Si", "host_structure": "diamond-cubic", "dislocation": "90° Shockley partial", "burgers_vector": "1/6⟨112⟩, 2.22 Å long", "line": "⟨110⟩", "glide_plane": "{111}", "form": "glide set, with the double-period reconstruction", "defect": "Co in place of Si", "series": ["Substitutes for Si, and its vacancy, at the 90° Shockley partial (double period) in Si, by defect", "Co in place of Si at the dislocations of Si, by dislocation", "Substitutional Co at the 90° Shockley partial (double period) in diamond-cubic elements, by host"], "definition": "The defect's energy in the perfect crystal less that at its best place found at the core, each over the same cell without it, so that a positive value means attraction. The defect is defined by the atoms added and removed, and may take any shape. The main value has the Fermi level at the middle of each method's own gap, and on each side the charge that HSE06 makes stable there, among those found. The cores' own bands keep their filling.", "cell": "A periodic cell of 576 atoms, 15.4 Å long along the line, has two straight dislocations of opposite sign, joined by a ribbon of intrinsic stacking fault. Each lies 19 Å from the nearest other, and the cell was strained to cancel its mean stress, except along the line. One dislocation takes the defect.", "method": "Plane-wave PAW DFT in our DFT code, at 0 K, with no vibrations or spin–orbit coupling. Every run has a cutoff of 330 eV (the middle of its fade, and below the program's default for many elements) and Gaussian smearing of 0.01 eV. r²SCAN relaxed the structures, at its own lattice. The values in HSE06 and a dielectric-dependent r²SCAN hybrid (8.5% exact exchange, which is 1/ε∞ in r²SCAN) are single points on those. Each supercell's energy follows our DFT code's search for lower electronic states, magnetic ones included. The reference is a perfect supercell of 576 atoms with the same length along the line. Forces are under 0.02 eV/Å, at the k-point (¼, ¼, ¼). Charged cells have Kumagai and Oba's correction, with r²SCAN's static permittivity (a mean of 11.7), and the two cells are aligned by the potential at the atoms farthest from the cores. A charge counts only where our own test finds its carriers bound to the defect, and not spread through the cell or along a core. A carrier that only a hybrid's own relaxation would trap is missed.", "search": "At the core the learned potential PET-OMat made 79 relaxations, from unlike sites and from random leaps. At each charge of the main search another learned potential relaxed 59 starts. DFT relaxed 25 structures: the lowest of those and some sites picked for their strain or bonding, and at other charges its own lowest and some with a bond opened, and some for their likeness to the crystal's best. The perfect crystal was searched likewise, with 10 in DFT. At the charge −1 at the core, HSE06 was also run on a structure of higher spin (4 Si at 2.22–2.33 Å, 0.8 Å from the core's middle), which in r²SCAN has 2 μB and lies 0.25 eV above the best. Each hybrid that ran at that charge takes the lower of the two, which in HSE06 is that structure.", "known_errors": "This kind of calculation missed its small check against measurements. In Si, r²SCAN binds neutral O 44% and neutral B 90% more strongly than measured, and neutral Au 53% more weakly, though measurements average over sites. A weaker check of sites, mostly against images of nitride alloys, passed with 9 of 10: in eight cases in GaN, AlN and diamond (four from one experiment) r²SCAN puts the solute on the observed side of the core, as its size alone would, and in GaN it picks the dislocation that gathers more Al, but not the one that gathers more Mg. Binding energies in other hosts, and the charge levels, are unchecked. In 15 repeats, a cell with 1.8 times the atoms changed r²SCAN's binding by 0.025 eV (3%) on average, and by up to 0.08 eV (20%) for a charged dopant in GaAs. In 5, a longer line changed it by 0.016 eV (1%) on average. In 29 random cases, two searches from different seeds, one twice as wide and neither with exchanges of atoms, gave main values within 0.05 eV in 25. For a vacancy and an interstitial in SiC they differed by 0.6 and 0.7 eV (19 and 66%). In 6 cases the energy at some charge differed by over 0.1 eV, so the other charges and the levels are less sure. On 67 bindings in 14 semiconductors, r²SCAN in VASP differed by 0.024 eV (2%) on average, and at most by 0.18 eV (43%), for Cu in InP. That leaves out five in which VASP ended in another spin state, and those in which it gave no value. In 58 tests of r²SCAN, PBEsol and RPBE on small cells, these settings gave forces within 0.5% of those at 600 eV with the default cores.", "charge": {"at_the_core": 0, "in_the_perfect_crystal": -1}, "binding_energy_eV": {"r²SCAN": 0.75, "HSE06": 0.96, "dielectric-dependent r²SCAN hybrid": 0.84}, "agreement": "All find attraction. They span 0.21 eV, or 25% of their mean size.", "by_charge": {"+1": {"r²SCAN at the core": "4 Si at 2.19–2.24 Å, 0.0 μB, but not stable while the clean core is neutral, so the core itself may hold these carriers", "r²SCAN in the perfect crystal": "4 Si at 2.25 Å, 0.0 μB"}, "0": {"r²SCAN at the core": "4 Si at 2.24–2.33 Å, 1.0 μB", "r²SCAN in the perfect crystal": "4 Si at 2.25 Å, 1.0 μB", "binding_eV": {"r²SCAN": 0.65, "HSE06": 1.0}}, "−1": {"r²SCAN at the core": "4 Si at 2.18–2.27 Å, 0.0 μB", "r²SCAN in the perfect crystal": "4 Si at 2.25–2.26 Å, 2.0 μB", "binding_eV": {"r²SCAN": 0.88, "HSE06": 0.85}}, "−2": {"r²SCAN at the core": "4 Si at 2.14–2.29 Å, 1.0 μB, but not stable while the clean core is neutral, so the core itself may hold these carriers", "r²SCAN in the perfect crystal": "4 Si at 2.25 Å, 3.0 μB, and metastable, as freeing carriers to a band gains 0.07 eV"}}, "charge_levels": {"about": "Transitions between the charges that count, in eV above the perfect crystal's valence edge, so with no shallow, hydrogen-like ones. HSE06 has only the charges that r²SCAN makes stable, or nearly so, in or near its gap, at the core or in the crystal. The core's are given only within the window in which the clean core stays neutral, as judged by the clean array's bands and by opening a bond to trap two carriers.", "r²SCAN": {"crystal's_gap": 0.77, "in_the_perfect_crystal": {"+1/0": 0.19, "0/−1": 0.49}, "window": [0.07, 0.59], "at_the_core": {"0/−1": 0.26}, "binding_eV_with_the_Fermi_level_at_the_window's_ends": [0.53, 0.88]}, "HSE06": {"crystal's_gap": 1.15, "in_the_perfect_crystal": {"+1/0": 0.16, "0/−1": 0.53, "−1/−2": 0.93}, "window": [0.09, 0.97], "at_the_core": {"0/−1": 0.68}, "binding_eV_with_the_Fermi_level_at_the_window's_ends": [0.93, 0.84]}}, "by_place": {"about": "r²SCAN's binding at each unlike place that it relaxed, with the charge 0 there and in the perfect crystal. It leaves out 1 where the defect didn't hold that charge or the other dislocation changed, which may be lower.", "columns": ["x from the core's middle (Å)", "y", "the clean site's volume (% over the crystal's)", "nearest atoms", "binding (eV)"], "rows": [[0.8, -0.4, 0.0, "4 Si at 2.24–2.33 Å", 0.65], [-0.8, -0.4, 0.8, "4 Si at 2.26–2.35 Å", 0.63], [2.7, -0.3, 2.6, "4 Si at 2.25–2.32 Å", 0.48], [0.1, 2.8, 6.6, "4 Si at 2.30–2.34 Å", 0.4], [-2.3, -3.5, -5.9, "4 Si at 2.19–2.23 Å", 0.31], [10.0, 10.0, 0.1, "4 Si at 2.25 Å", 0.03, "between the dislocations"]]}, "structures_in_r²SCAN": {"about": "Of the main states. Atoms are given in Å from the guest, with z along the line, and at the core y normal to {111}. The crystal's nearest neighbours are 2.36 Å apart. A Löwdin charge depends on its basis, and suits only a comparison of the two places.", "clean_core": {"period_ang": 7.7, "in_7.70_ang_of_line": {"rings_of_3_4_5_or_7_atoms": {"5": 4, "7": 8}, "atoms_without_their_four_usual_neighbours": {}}, "shortest_and_longest_bonds_ang": {"Si–Si": [2.31, 2.46]}, "least_and_greatest_bond_angle_deg": [94, 134]}, "at_the_core": {"ang_from_the_core's_middle": 0.9, "side": "level with its middle", "clean_site's_Voronoi_volume_percent_over_the_crystal's": 0.0, "clean_site's_neighbours": {"Si": 4}, "electron's_potential_energy_at_the_clean_site_over_the_far_atoms'_eV": -0.1, "nearest_atoms": "4 Si at 2.24–2.33 Å", "ang_off_its_site": 0.19, "host_atoms_that_moved_over_0.3_bonds": 0, "Lowdin_charge_e": 0.57, "moment_added_to_the_cell_muB": 1.0, "guest's_Hirshfeld_moment_muB": 1.19, "atoms": ["Co 0.00 0.00 0.00", "Si -1.23 0.71 1.73", "Si -0.17 0.73 -2.17", "Si -0.68 -2.14 -0.59", "Si 1.96 -0.06 1.27", "Si 3.09 0.84 -0.62", "Si 2.06 0.03 -2.56", "Si 0.25 -3.06 1.38", "Si -0.82 3.08 1.36", "Si 2.45 -2.35 1.33", "Si -3.51 0.03 1.22", "Si -0.68 3.10 -2.45", "Si 0.28 -3.17 -2.46", "Si -1.40 -0.15 -3.90", "Si -1.36 -0.12 3.97", "Si -0.81 -2.36 3.38", "Si 2.41 -2.31 -2.55", "Si -2.86 -3.05 -0.65", "Si 2.72 3.20 -0.60"]}, "in_the_perfect_crystal": {"nearest_atoms": "4 Si at 2.25–2.26 Å", "ang_off_its_site": 0.01, "host_atoms_that_moved_over_0.3_bonds": 0, "Lowdin_charge_e": 0.56, "moment_added_to_the_cell_muB": 2.0, "guest's_Hirshfeld_moment_muB": 1.36, "charge_correction_eV": 0.06, "atoms": ["Co 0.00 0.00 0.00", "Si -0.05 2.25 -0.09", "Si -2.14 -0.69 0.08", "Si 1.13 -0.69 -1.82", "Si 1.04 -0.83 1.82", "Si 1.12 -3.07 -1.89", "Si -2.20 -3.07 0.02", "Si 2.17 3.10 -0.03", "Si -1.11 3.10 1.86", "Si 3.28 -0.02 1.90", "Si -3.30 0.01 -1.87", "Si 0.00 -0.02 3.80", "Si 0.02 0.01 -3.80", "Si 1.12 -3.16 1.95", "Si 3.36 0.00 -1.95", "Si -3.37 0.00 1.94", "Si -1.12 3.17 -1.95"]}}, "run_times": ["r²SCAN relaxation of the host alone in the dipole's cell, with a search for lower electronic states, in our DFT code (576 atoms): 339 s on 32 vCPUs (AMD EPYC).", "a search of a defect's sites and shapes, with the learned potential PET-OMat, 2 runs (576 atoms): 155 to 208 s each on 16 vCPUs (AMD EPYC, Intel Xeon).", "r²SCAN relaxation of the defect in the dipole's cell, with a search for lower electronic states, in our DFT code, 25 runs (576 atoms): 53 to 97 s each on one H100.", "relaxations with a learned potential, and not DFT, 8 runs (576 atoms): 4 to 9 s each on one shared H100.", "HSE06 single point of the defect in the dipole's cell, with a search for lower electronic states, in our DFT code, 5 runs (576 atoms): 141 to 328 s each on one H100.", "HSE06 single point of the host alone in the dipole's cell, with a search for lower electronic states, in our DFT code (576 atoms): 44 s on one H200.", "r²SCAN relaxation of carriers that the clean core traps, in the dipole's cell, with a search for lower electronic states, in our DFT code, 2 runs (576 atoms): 328 to 339 s each on 32 vCPUs (AMD EPYC).", "dielectric-dependent r²SCAN hybrid single point of the defect in the dipole's cell, with a search for lower electronic states, in our DFT code (576 atoms): 156 s on one H100.", "dielectric-dependent r²SCAN hybrid single point of the host alone in the dipole's cell, with a search for lower electronic states, in our DFT code (576 atoms): 54 s on one H200.", "r²SCAN relaxation of the host alone in the perfect supercell, with a search for lower electronic states, in our DFT code (576 atoms): 321 s on 32 vCPUs (AMD EPYC).", "r²SCAN relaxation of the defect in the perfect supercell, with a search for lower electronic states, in our DFT code, 10 runs (576 atoms): 704 to 1,953 s each on 32 vCPUs (AMD EPYC).", "HSE06 single point of the defect in the perfect supercell, with a search for lower electronic states, in our DFT code, 2 runs (576 atoms): 69 to 101 s each on one H100.", "HSE06 single point of the host alone in the perfect supercell, with a search for lower electronic states, in our DFT code (576 atoms): 47 s on one H100.", "HSE06 single point of the defect in the perfect supercell, with a search for lower electronic states, in our DFT code, 2 runs (576 atoms): 70 to 74 s each on one H200.", "dielectric-dependent r²SCAN hybrid single point of the defect in the perfect supercell, with a search for lower electronic states, in our DFT code (576 atoms): 81 s on one H200.", "dielectric-dependent r²SCAN hybrid single point of the host alone in the perfect supercell, with a search for lower electronic states, in our DFT code (576 atoms): 56 s on one H200."]}